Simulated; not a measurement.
{"formula": "Pd4GeP", "space_group": "Pnma", "property": "Bader charges", "method": {"name": "r²SCAN, with Bader's analysis of the density", "program": "our DFT code", "known_error": "In our tests on over 100 crystals, our DFT code's and VASP's mean charges of an element differed by 0.01 e in the median, and by about 0.3 e at most, in perchlorates, where our DFT code's match a calculation with all the electrons."}, "notes": ["Sites are numbered by element in the order of the structure's list, and are given only where an element's atoms differ by 0.05 e or more.", "A Bader charge is not an oxidation state: in a salt it's usually smaller, and in an alloy it also counts how the atoms share the space.", "Our own script averages the atoms' charges, and gives any maximum of the density on a bond between two like atoms of a non-metal or metalloid to those atoms.", "Electrons between the atoms, as in an electride, count as an atom's unless the density has a maximum there."], "structure": {"cell": {"a": 6.563, "b": 3.385, "c": 15.816}, "sites": [["Pd", "4c", 0.0173, 0.25, 0.2138], ["Pd", "4c", 0.0439, 0.25, 0.9323], ["Pd", "4c", 0.1051, 0.25, 0.4412], ["Pd", "4c", 0.1552, 0.25, 0.6564], ["Ge", "4c", 0.2846, 0.25, 0.8101], ["P", "4c", 0.2392, 0.25, 0.0584]], "relaxed_in": "r²SCAN", "starting_structure": "a calculated one from the Alexandria database"}, "values": {"mean_charges_e": {"Pd": -0.09, "Ge": 0.41, "P": -0.04}, "charges_of_unlike_sites_e": {"Pd1": -0.15, "Pd2": -0.08, "Pd3": -0.01, "Pd4": -0.13}, "mean_basin_volumes_Å3": {"Pd": 15.4, "Ge": 13.3, "P": 13.0}}, "ground_state": {"method": "r²SCAN", "program": "our DFT code", "energy_above_hull_meV_per_atom": 29, "magnetic_order": "none"}, "run_times": {"this_property": ["Our DFT code, r²SCAN single point with Bader charges (24 atoms, 264 k-points): 52 s on 16 vCPUs (Intel Xeon)."]}}